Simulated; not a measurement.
{"formula": "BaAg3Bi2", "space_group": "C2/m", "property": "orbital make-up of the electronic states", "method": {"name": "r²SCAN+rVV10, with Löwdin's projections of the states", "program": "our DFT code", "known_error": "In our tests on 61 crystals, our DFT code and VASP agreed within 0.05 eV on a centre and 1 point on a share nine times in ten, but another choice of orbitals often changes a share by 10 to 60% of itself, and typically moves a centre by 0.1 eV, or by 0.3 for an early metal's d and 0.7 for a metal's p."}, "notes": ["Our DFT code projects the states on free atoms' orbitals, made orthogonal by Löwdin's method, and our own script averages over energy, so counts and shares are approximate.", "A shell's centre is the mean energy of the middle 80% of its filled states, over all its element's atoms, and its marks are the means around their 10% and 90% points. Its count includes its share of the bonds, so a formally empty shell has one too.", "Energies are from the Fermi level, and states are counted down to −12 eV, or −17 for Ba 5p, Bi 6s and Bi 6p. A shell may have gaps between its marks, so its centre is a mean and needn't be a level. Weight in a distant band can pull a mark far out, and the centre too.", "Densities of states are of both spins, and are converged to about 5%, except beside narrow peaks and in dips. Those at the Fermi level are averaged over about 0.1 eV, so beside a steep edge they take in its tail.", "The rest of the states lies in shells that aren't named, such as most elements' outer s, or in no orbital, as between the atoms. Most metals' empty p shells aren't projected on, so their neighbours' counts and shares take in part of that weight.", "The empty d shell of Ba is projected on for the shares, and not for the counts.", "The d shell of Ba is wide enough to take in part of the neighbours' states, so its weight at the Fermi level can be too high.", "These states are calculated without spin–orbit coupling, which would split Ba 5p and Bi 6p."], "structure": {"cell": {"a": 17.987, "b": 4.713, "c": 8.503, "beta": 115.06}, "sites": [["Ba", "4i", 0.1412, 0, 0.0675], ["Ag", "4i", 0.0451, 0, 0.402], ["Ag", "4i", 0.3024, 0, 0.5278], ["Ag", "4i", 0.4126, 0, 0.3649], ["Bi", "4i", 0.1987, 0, 0.7103], ["Bi", "4i", 0.4764, 0, 0.8006]], "relaxed_in": "r²SCAN+rVV10", "starting_structure": "a calculated one from the Alexandria database"}, "values": {"filled_shells": {"Ba 5p": {"electrons_per_atom": 6.0, "centre_eV": -14.07, "lower_mark_eV": -14.2, "upper_mark_eV": -13.7}, "Ag 4d": {"electrons_per_atom": 9.9, "centre_eV": -4.79, "lower_mark_eV": -5.7, "upper_mark_eV": -3.7}, "Bi 6s": {"electrons_per_atom": 1.8, "centre_eV": -11.07, "lower_mark_eV": -11.9, "upper_mark_eV": -7.0}, "Bi 6p": {"electrons_per_atom": 4.2, "centre_eV": -2.49, "lower_mark_eV": -5.4, "upper_mark_eV": -0.7}}, "states_at_the_fermi_level_per_eV_per_atom": 0.28, "mean_states_per_eV_per_atom_in_ranges_from_the_fermi_level": {"−1.5 to 0 eV": 0.45, "−0.3 to 0 eV": 0.26, "0 to 0.3 eV": 0.27, "0 to 1.5 eV": 0.26}, "shares_at_the_fermi_level_percent": {"Bi 6p": 60, "Ba 5d": 15, "Ag 4d": 10, "Bi 6s": 3, "the rest": 13}, "states_at_the_fermi_level_per_eV_per_atom_of_its_element": {"Ba 5d": 0.25, "Ag 4d": 0.056, "Bi 6s": 0.022, "Bi 6p": 0.51}}, "ground_state": {"method": "r²SCAN+rVV10", "program": "our DFT code", "energy_above_hull_meV_per_atom": 66, "magnetic_order": "none"}, "notes_on_the_results": {"notes": ["Within 1.5 eV of the Fermi level the density of states, per eV and atom and averaged over about 0.1 eV, is highest (0.66) at −1.15 eV. It stays above half of that from −2.48 to −0.58 eV, which reaches beyond those 1.5 eV. Within 1.5 eV of the Fermi level it is lowest (0.062) at +0.85 eV."]}, "run_times": {"this_property": ["Our DFT code, r²SCAN+rVV10 single point with density of states, 2 runs (12 atoms, 320 k-points, 2,025-point k-mesh for the density of states): 87 s to 1.9 min each on 16 vCPUs (AMD EPYC).", "Of these, the runs added for the analysis of the shells (methods run: r²SCAN+rVV10) used 30 vCPU-minutes.", "Of these, the runs added for the analysis of the Fermi level (methods run: r²SCAN+rVV10) used 23 vCPU-minutes.", "A calculation may also rest on runs that weren't added for it."]}}